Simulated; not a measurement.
{"formula": "(H3O)BF4", "space_group": "P-1", "property": "band gap", "method": {"name": "HSE06, without phonons or spin–orbit coupling, but for the values that name the coupling", "program": "dft", "known_error": "In our tests on crystals of molecules or rare-gas atoms, HSE06's gap was 2 to 4.6 eV narrower than our G₀W₀'s and 3.8 narrower than one measured band gap, though 0.3 above one edge of absorption."}, "notes": ["HSE06's band edges were sought on its k-mesh, at points where the ground state's bands lie at or near their edges, and where its own levels pointed to a narrower gap. So a place that symmetry doesn't fix is usually taken from those bands, and is only rough.", "Coordinates of k are in the reciprocal axes of the conventional cell."], "caution": "The crystal's structure or ground state is in some doubt; see the notes after the results.", "structure": {"cell": {"a": 4.369, "b": 5.927, "c": 6.164, "alpha": 79.58, "beta": 80.3, "gamma": 85.17}, "sites": [["H", "2i", 0.0395, 0.3388, 0.2979], ["H", "2i", 0.1356, 0.8092, 0.8395], ["H", "2i", 0.2482, 0.8186, 0.5699], ["B", "2i", 0.4377, 0.7099, 0.2018], ["O", "2i", 0.0674, 0.8047, 0.6935], ["F", "2i", 0.2599, 0.5307, 0.3328], ["F", "2i", 0.2592, 0.8452, 0.0524], ["F", "2i", 0.2916, 0.3776, 0.9091], ["F", "2i", 0.5022, 0.848, 0.3525]], "relaxed_in": "r²SCAN+rVV10", "starting_structure": "a measured one from the Crystallography Open Database"}, "values": {"band_gap_eV": 10.4, "gap_type": "indirect", "valence_top_at": "near k = (0.42, 0.29, 0.35)", "conduction_bottom_at": "Γ", "least_direct_gap_eV": 10.46, "least_direct_gap_at": "Γ", "band_gap_with_spin_orbit_eV": 10.4}, "ground_state": {"method": "r²SCAN+rVV10", "program": "dft", "energy_above_hull_meV_per_atom": 0, "band_gap_eV": 8.77, "magnetic_order": "none"}, "notes_on_the_results": {"notes": ["Spin–orbit coupling doesn't change the gap in r²SCAN on this structure, and so is taken not to change HSE06's.", "The remaining notes are on the crystal's structure and ground state.", "Its volume ends 13% smaller and its cell's a ends 8% shorter than in the measured structure from which it began. The calculation leaves out thermal and zero-point expansion."]}, "run_times": {"this_property": ["HSE06 single point with band energies (18 atoms, 40 k-points, bands at 6 k-points): 11 s on 16 vCPUs (AMD EPYC).", "r²SCAN single point (18 atoms, 64 k-points): 9 s on 4 vCPUs (AMD EPYC).", "r²SCAN single point (18 atoms, 270 k-points): 8 s on 16 vCPUs (AMD EPYC).", "r²SCAN single point with band energies (18 atoms, 64 k-points, bands at 215 k-points): 9 s on 16 vCPUs (AMD EPYC).", "r²SCAN single point with band energies (18 atoms, 64 k-points, bands at 22 k-points): 11 s on 4 vCPUs (AMD EPYC).", "r²SCAN+SOC single point with band energies (18 atoms, 64 k-points, with a search for the band edges over many further k-points): 12 s on 16 vCPUs (AMD EPYC).", "Together these used 12 vCPU-minutes.", "Of these, the runs added for a study of the band edges with spin–orbit coupling (methods run: r²SCAN, r²SCAN+SOC) used 9.1 vCPU-minutes.", "A calculation may also rest on runs that weren't added for it."]}}